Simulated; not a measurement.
{"formula": "Rb2AgCdBr5", "space_group": "Cmc2_1", "property": "effective masses", "method": {"name": "r²SCAN+rVV10 without spin–orbit coupling or phonons, as the bare bands' conductivity masses, averaged over each edge's carriers at 300 K", "program": "The DFT code and BoltzTraP2 26.3.1", "known_error": "In our tests against HSE06 with spin–orbit coupling, r²SCAN's mean masses were 8% off for the electrons of 12 semiconductors and 13% off for the holes of nine, which were mostly too light."}, "notes": ["A carrier's mass is the harmonic mean over directions.", "The distance to the next band is the least at one k-point, among the states within 0.1 eV of the edge.", "Values are capped at 50 mₑ. A heavier mass is only rough, and the interpolation's noise can make it far too light.", "Coordinates of k are in the reciprocal axes of the conventional cell.", "The remaining notes are on the crystal's structure and ground state.", "r²SCAN+rVV10 puts Cu's and Ag's filled d levels too high, so such a compound's gap is typically 1 to 2 eV too narrow, and can close."], "values": {"electron_mass_mₑ": 0.39, "electron_masses_by_direction_mₑ": {"along a": 0.33, "along b": 0.41, "along c": 0.44}, "electron_density_of_states_mass_mₑ": 0.38, "effective_density_of_conduction_states_at_300_K_per_cm3": 5.9e+18, "conduction_bottom_at": "Γ", "distance_to_the_next_conduction_band_eV": 0.55, "hole_mass_mₑ": 2.3, "hole_masses_by_direction_mₑ": {"along a": 1.4, "along c": 1.8, "along b": "over 50"}, "hole_density_of_states_mass_mₑ": 3.5, "effective_density_of_valence_states_at_300_K_per_cm3": 1.6e+20, "valence_top_at": "zone-boundary point k = (0, 1, 0)", "distance_to_the_next_valence_band_eV": 0.03}, "structure": {"cell": {"a": 4.322, "b": 19.225, "c": 13.732}, "sites": [["Rb", "4a", 0, 0.1123, 0], ["Rb", "4a", 0, 0.1338, 0.3815], ["Ag", "4a", 0, 0.4578, 0.2496], ["Cd", "4a", 0, 0.2088, 0.6749], ["Br", "4a", 0, 0.0662, 0.6422], ["Br", "4a", 0, 0.2855, 0.04], ["Br", "4a", 0, 0.3073, 0.3128], ["Br", "4a", 0, 0.3487, 0.6892], ["Br", "4a", 0, 0.493, 0.9235]], "relaxed_in": "r²SCAN+rVV10", "starting_structure": "a calculated one from the Alexandria database"}, "ground_state": {"method": "r²SCAN+rVV10", "program": "dft", "energy_above_hull_meV_per_atom": 22, "magnetic_order": "none"}, "notes_on_the_results": {"notes": ["The valence band comes within 0.02 eV of its top at Γ too.", "Holes, whose edge lies at the zone-boundary point k = (0, 1, 0): 1.36 mₑ along a, 1.81 along c and 120 along b, with a harmonic mean of 2.31. Their band comes within 0.02 eV of that edge at Γ, where the gap counts as direct. Their density-of-states mass, with all bands and valleys, is 3.47 mₑ. At the edge's own wavevector, the next band lies 0.23 eV lower. Among the states within 0.1 eV of the edge, that vertical distance falls to about 0.03 eV."]}, "run_times": {"this_property": ["r²SCAN+rVV10 single point with band energies, 6 runs (18 atoms, 20 k-points): from 21 s (bands at 28 k-points) to 2.4 min (bands at 320 k-points) on 16 vCPUs (Intel Xeon), summing to 7.8 min.", "BoltzTraP2, band interpolation and Boltzmann transport (18 atoms, 6 bands, 490 irreducible k-points): 10 s on 4 vCPUs (Intel Xeon).", "Together these used 2.1 vCPU-hours."]}}